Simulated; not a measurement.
{"material": "amorphous SiO₂/largely crystalline HfO₂ with an oxide layer of 75% Y and 25% Rb", "family": "dipole layers between amorphous silica and largely crystalline hafnia", "design": {"dopant": "Y", "codopant": "Rb", "share": 25}, "added_cations_1e14_per_cm2": {"Rb": 1.81, "Y": 5.44}, "method": "Learned potentials made this structure. NEP89 quenched the two films, and PET-MAD relaxed them, and then, with every mass set to 25 u, melted the middle of the stack at 5000 K, held it at 3200 K for 4.5 ps, cooled it to 1400 K in 9 ps and then to 100 K, and relaxed it. r²SCAN at 500 eV (PAW, Γ point, dipole correction) then relaxed it for up to 12 steps, towards 0.12 eV/Å. Atoms tagged 0 stayed where the potentials put them, and those tagged 2 moved as one body. The undoped stacks' and crystalline oxides' values were calculated beforehand in the DFT code, with the same PAW files. A threshold shift is the vacuum step of a blank, which is the same stack with a layer of HfO₂, less this stack's.", "check_against_measurements": "This method missed its check: for six elements, differences between mean shifts were 0.32 V off, where 0.25 was allowed and predicting no change gives 0.44. That supports a large change's direction, and not its size. The other quantities are unchecked. No measured shift was compared for Rb. Measured with Y alone, in other stacks: −0.14 V for 0.1 nm of its oxide, and −0.22 V for 0.7 nm (Zheng et al., IEEE Transactions on Electron Devices, 2022).", "limits": "There is no silicon channel, gate metal or fixed charge, and the layer was put at the interface by hand. The potentials have no explicit long-range electrostatics. PET-MAD's energies favour large dipoles more than r²SCAN's do, so it probably exaggerates differences between layers. The slab's free faces can set its gap. The melt's height is fixed by an assumed volume for each oxide, which the added thickness mostly repeats.", "note": "This is one small glass. Its step scatters from glass to glass by 0.6 to 1.2 V, depending on the layer, so only the mean of many is a prediction. A state's shares are as the DFT code divides it among the atoms, and another division would give other shares.", "zero_of_the_shifts": "The blank only adds HfO₂ to HfO₂, which should shift nothing, yet its vacuum step lies 0.26 ± 0.05 V from that of the stack with no layer, for an unknown cause. So the zero of these shifts is unsure by about that much, and those from the blank were mostly more negative than the measured ones.", "threshold_shift_of_all_cells_V": {"mean": -1.014, "standard_error": 0.09, "cells": 125, "mean_from_the_stack_with_no_layer": -0.749}, "r2SCAN": {"vacuum_step_hafnia_less_silica_eV": -1.256, "slab_gap_eV": 3.672, "highest_filled_state_shares": {"O": 0.93, "Si": 0.06, "Hf": 0.0, "Y": 0.0, "Rb": 0.02}, "lowest_empty_state_shares": {"O": 0.43, "Si": 0.0, "Hf": 0.55, "Y": 0.02, "Rb": 0.0}, "threshold_shift_V": -0.04, "largest_force_left_eV_per_angstrom": 0.095, "dopants": {"Rb": {"effective_coordination_number": 7.24, "oxygen_bond_angstrom": 3.034, "share_of_its_oxygens_on_Si": 1.0, "share_of_its_oxygens_on_Hf": 0.0}, "Y": {"effective_coordination_number": 5.3, "oxygen_bond_angstrom": 2.294, "share_of_its_oxygens_on_Si": 0.38, "share_of_its_oxygens_on_Hf": 0.62}}, "Si_O_Si_bridges": 43, "oxygens_on_one_Si": 10, "O_O_bonds": 0}, "structure_from_the_learned_potentials": {"cell_angstrom": [10.5, 10.5, 29.0], "elements": "O O Si O O O O Si O O O Si O O O Si O Si Si O O O O O O O Si O Si Si O O O Si O O Si O Si O Si O O O O Si O O Si O Si O O O O Si O O Si O O Si Si O O Si Si O Si Si O O O O Hf O O O O O O O O O Hf Hf O Hf Hf O O Hf O Hf O O O Hf O Hf Hf O O O O O O Hf Hf O O O Hf Hf O O Hf O Hf O O Hf O O O Hf O O O O Hf Hf O Hf O O O Hf O O O O Hf Hf Y Y Y O Rb Rb O Y O O Y O O Y O O O O", "tags": "100010011000011001001011001001101010111110011001111100111000010011110011221211122212221211122112112121212221221112121211222212211112221121112121111111111111111111", "positions_angstrom": [[6.335, 9.203, 9.798], [10.329, 9.98, 5.351], [3.38, 1.358, 6.054], [6.757, 5.049, 8.248], [0.929, 9.395, 9.771], [6.169, 8.656, 5.551], [4.841, 9.188, 7.733], [2.33, 7.566, 13.37], [2.918, 2.192, 10.252], [3.032, 5.545, 5.126], [8.821, 7.913, 5.427], [7.364, 7.682, 6.094], [7.902, 3.769, 6.279], [7.802, 7.23, 10.352], [4.399, 1.861, 12.367], [0.332, 0.782, 6.169], [10.494, 8.426, 7.459], [4.044, 2.152, 9.081], [10.331, 9.633, 8.548], [9.469, 2.91, 8.275], [9.0, 5.161, 9.522], [4.723, 3.605, 8.875], [4.576, 6.254, 9.403], [5.058, 0.883, 9.485], [10.488, 4.592, 6.571], [1.016, 7.548, 5.16], [10.001, 3.903, 9.515], [3.54, 8.05, 5.788], [9.413, 3.357, 6.714], [9.541, 3.97, 12.574], [1.754, 2.267, 12.787], [0.295, 0.471, 7.773], [9.978, 3.323, 11.047], [10.304, 8.426, 5.829], [3.616, 8.377, 13.928], [1.853, 0.997, 5.734], [2.204, 9.258, 10.784], [8.585, 5.25, 12.093], [4.906, 2.552, 13.757], [0.117, 4.625, 13.61], [2.814, 1.637, 11.799], [9.912, 2.078, 5.847], [6.963, 6.157, 5.791], [6.496, 4.859, 10.652], [0.93, 4.51, 9.05], [3.625, 4.202, 5.892], [1.872, 6.428, 7.291], [2.082, 7.964, 11.783], [7.624, 8.384, 9.208], [3.631, 9.15, 9.994], [5.486, 5.014, 9.286], [2.406, 0.058, 11.72], [3.558, 1.579, 7.661], [3.666, 2.724, 5.202], [8.827, 2.789, 13.42], [4.91, 9.76, 9.223], [1.008, 7.777, 14.275], [4.324, 0.111, 5.587], [2.386, 6.914, 5.808], [5.187, 4.408, 6.26], [7.48, 7.823, 7.694], [3.401, 4.995, 14.684], [4.714, 9.126, 6.132], [2.556, 3.998, 7.116], [2.878, 5.982, 13.501], [7.948, 5.623, 10.646], [6.45, 4.687, 14.974], [3.632, 3.467, 14.207], [6.7, 4.818, 6.637], [1.29, 4.928, 7.527], [7.691, 5.697, 14.891], [8.842, 9.502, 9.206], [6.322, 5.824, 23.81], [1.071, 8.578, 22.049], [4.426, 0.624, 16.44], [1.063, 5.85, 21.858], [4.87, 2.062, 17.811], [2.747, 9.957, 20.216], [8.151, 2.192, 17.933], [4.575, 8.579, 22.037], [4.574, 0.604, 21.852], [6.322, 0.573, 23.805], [9.853, 3.732, 16.184], [2.819, 5.825, 23.804], [9.824, 9.697, 22.347], [8.07, 1.86, 23.442], [1.029, 9.749, 18.164], [8.07, 7.109, 23.439], [1.067, 5.861, 19.804], [0.86, 2.136, 18.08], [5.356, 1.402, 14.802], [4.571, 1.862, 23.436], [4.57, 3.328, 22.047], [6.333, 8.796, 18.486], [6.388, 2.1, 19.87], [9.821, 8.262, 23.874], [4.536, 10.148, 18.411], [8.11, 0.892, 19.709], [6.319, 8.265, 23.861], [4.63, 1.063, 19.83], [4.571, 7.114, 23.431], [6.203, 7.261, 19.939], [6.319, 3.014, 23.871], [6.37, 10.014, 20.179], [1.067, 3.325, 22.046], [9.818, 5.82, 23.81], [8.077, 8.574, 22.049], [7.994, 6.124, 19.728], [9.816, 4.444, 22.339], [9.818, 3.012, 23.867], [4.684, 4.698, 18.151], [9.812, 9.972, 20.144], [6.413, 3.53, 18.32], [2.818, 4.446, 22.339], [8.095, 4.771, 18.267], [2.825, 8.264, 23.86], [2.91, 8.886, 18.522], [9.825, 0.572, 23.818], [1.016, 0.864, 19.671], [2.843, 4.748, 20.197], [2.819, 3.014, 23.866], [2.824, 9.697, 22.336], [8.077, 0.598, 21.861], [4.572, 5.849, 21.854], [9.785, 2.018, 19.983], [1.07, 1.861, 23.438], [2.826, 0.573, 23.803], [0.928, 4.793, 18.166], [5.886, 9.432, 16.404], [6.098, 3.689, 13.668], [9.609, 8.671, 18.388], [6.321, 4.446, 22.341], [8.068, 3.321, 22.047], [1.068, 7.111, 23.438], [2.593, 7.181, 19.482], [6.64, 3.635, 16.19], [8.069, 5.849, 21.858], [9.828, 3.462, 18.419], [2.738, 1.613, 16.119], [4.955, 5.57, 15.107], [1.067, 0.602, 21.858], [10.209, 7.956, 16.602], [6.328, 9.697, 22.336], [4.542, 6.023, 19.643], [0.945, 9.571, 15.714], [8.5, 2.151, 15.562], [2.769, 3.377, 17.905], [9.8, 4.676, 20.215], [5.136, 7.236, 11.758], [7.256, 1.771, 11.098], [7.901, 7.513, 18.166], [4.665, 7.869, 15.747], [4.592, 7.558, 17.996], [9.951, 7.174, 19.668], [1.194, 2.7, 14.806], [8.069, 10.029, 18.191], [10.328, 0.913, 15.305], [9.901, 5.86, 15.348], [2.333, 4.771, 15.859], [3.077, 9.314, 16.456], [6.315, 4.743, 20.141], [2.856, 1.954, 19.704]]}, "structure_after_r2SCAN": {"cell_angstrom": [10.5, 10.5, 29.0], "elements": "O O Si O O O O Si O O O Si O O O Si O Si Si O O O O O O O Si O Si Si O O O Si O O Si O Si O Si O O O O Si O O Si O Si O O O O Si O O Si O O Si Si O O Si Si O Si Si O O O O Hf O O O O O O O O O Hf Hf O Hf Hf O O Hf O Hf O O O Hf O Hf Hf O O O O O O Hf Hf O O O Hf Hf O O Hf O Hf O O Hf O O O Hf O O O O Hf Hf O Hf O O O Hf O O O O Hf Hf Y Y Y O Rb Rb O Y O O Y O O Y O O O O", "tags": "100010011000011001001011001001101010111110011001111100111000010011110011221211122212221211122112112121212221221112121211222212211112221121112121111111111111111111", "positions_angstrom": [[6.329, 9.253, 9.781], [10.329, 9.98, 5.351], [3.38, 1.358, 6.054], [6.757, 5.049, 8.248], [0.902, 9.467, 9.754], [6.169, 8.656, 5.551], [4.841, 9.188, 7.733], [2.128, 7.538, 13.165], [2.824, 2.165, 10.157], [3.032, 5.545, 5.126], [8.821, 7.913, 5.427], [7.364, 7.682, 6.094], [7.902, 3.769, 6.279], [7.792, 7.292, 10.315], [4.285, 1.961, 12.245], [0.332, 0.782, 6.169], [10.494, 8.426, 7.459], [4.03, 2.165, 9.075], [10.331, 9.633, 8.548], [9.469, 2.91, 8.275], [8.984, 5.221, 9.434], [4.723, 3.605, 8.875], [4.547, 6.273, 9.319], [5.075, 0.923, 9.469], [10.488, 4.592, 6.571], [1.016, 7.548, 5.16], [9.974, 3.955, 9.469], [3.54, 8.05, 5.788], [9.413, 3.357, 6.714], [9.453, 4.056, 12.455], [1.609, 2.385, 12.651], [0.295, 0.471, 7.773], [9.903, 3.363, 10.976], [10.304, 8.426, 5.829], [3.376, 8.386, 13.742], [1.853, 0.997, 5.734], [2.177, 9.328, 10.744], [8.58, 5.375, 11.993], [4.856, 2.75, 13.542], [0.034, 4.695, 13.474], [2.694, 1.705, 11.735], [9.912, 2.078, 5.847], [6.963, 6.157, 5.791], [6.472, 4.928, 10.612], [0.923, 4.534, 9.047], [3.625, 4.202, 5.892], [1.872, 6.428, 7.291], [1.962, 7.97, 11.596], [7.608, 8.432, 9.181], [3.617, 9.244, 9.986], [5.462, 5.032, 9.26], [2.321, 0.101, 11.728], [3.558, 1.579, 7.661], [3.666, 2.724, 5.202], [8.648, 2.9, 13.237], [4.906, 9.809, 9.206], [0.778, 7.749, 14.026], [4.324, 0.111, 5.587], [2.386, 6.914, 5.808], [5.187, 4.408, 6.26], [7.48, 7.823, 7.694], [3.258, 5.103, 14.454], [4.714, 9.126, 6.132], [2.556, 3.998, 7.116], [2.671, 5.97, 13.219], [7.92, 5.683, 10.556], [6.288, 4.982, 14.634], [3.567, 3.565, 14.102], [6.7, 4.818, 6.637], [1.29, 4.928, 7.527], [7.493, 6.023, 14.558], [8.825, 9.549, 9.174], [6.037, 6.316, 23.425], [0.787, 9.07, 21.664], [4.212, 0.876, 16.069], [0.778, 6.342, 21.473], [4.446, 2.48, 17.379], [2.495, 10.453, 19.846], [7.865, 2.608, 17.622], [4.29, 9.072, 21.653], [4.289, 1.097, 21.468], [6.037, 1.066, 23.42], [9.547, 3.976, 15.884], [2.534, 6.317, 23.419], [9.539, 10.19, 21.962], [7.785, 2.353, 23.057], [0.784, 10.197, 17.809], [7.786, 7.602, 23.055], [0.736, 6.367, 19.424], [0.706, 2.624, 17.644], [5.426, 1.662, 14.607], [4.287, 2.355, 23.051], [4.285, 3.82, 21.662], [6.079, 9.219, 18.164], [6.065, 2.541, 19.463], [9.536, 8.755, 23.489], [4.254, 10.548, 18.033], [7.839, 1.34, 19.329], [6.034, 8.757, 23.476], [4.314, 1.496, 19.43], [4.286, 7.607, 23.046], [5.999, 7.721, 19.644], [6.034, 3.507, 23.486], [6.093, 10.482, 19.804], [0.782, 3.818, 21.662], [9.534, 6.313, 23.425], [7.792, 9.067, 21.664], [7.753, 6.566, 19.345], [9.532, 4.937, 21.955], [9.533, 3.505, 23.482], [4.465, 5.188, 17.793], [9.518, 10.446, 19.751], [6.132, 3.958, 17.944], [2.533, 4.938, 21.955], [7.816, 5.195, 17.889], [2.54, 8.756, 23.476], [2.625, 9.277, 18.201], [9.54, 1.064, 23.434], [0.768, 1.324, 19.264], [2.542, 5.196, 19.771], [2.534, 3.506, 23.482], [2.54, 10.189, 21.951], [7.792, 1.091, 21.477], [4.288, 6.342, 21.469], [9.554, 2.471, 19.552], [0.785, 2.353, 23.054], [2.541, 1.065, 23.418], [0.572, 5.349, 17.74], [5.601, 9.709, 16.072], [5.963, 3.952, 13.352], [9.34, 9.144, 17.971], [6.036, 4.938, 21.956], [7.783, 3.813, 21.662], [0.783, 7.604, 23.053], [2.311, 7.632, 19.212], [6.421, 3.961, 15.872], [7.784, 6.341, 21.473], [9.56, 3.896, 17.999], [2.431, 1.297, 15.409], [4.777, 5.802, 14.784], [0.782, 1.095, 21.473], [9.998, 8.336, 16.279], [6.043, 10.19, 21.951], [4.326, 6.493, 19.318], [0.828, 9.845, 15.305], [8.18, 2.311, 15.313], [2.519, 3.995, 17.778], [9.516, 5.152, 19.836], [5.061, 7.233, 11.703], [7.531, 1.547, 10.84], [7.634, 7.955, 17.796], [4.446, 8.025, 15.548], [4.363, 7.95, 17.791], [9.672, 7.672, 19.29], [0.927, 2.808, 14.677], [7.776, 10.486, 17.787], [10.016, 1.102, 15.104], [9.75, 6.141, 15.052], [2.219, 4.934, 15.656], [2.817, 9.35, 16.186], [6.051, 5.202, 19.776], [2.566, 2.434, 19.421]]}, "run_times": ["melt and quench of 2 cells with the learned potential PET-MAD, 64 runs (162 atoms): 2,376 to 4,956 s each on 4 vCPUs (AMD EPYC, Intel Xeon).", "r²SCAN relaxation, 126 runs (162 atoms): 130 to 880 s each on 16 vCPUs (AMD EPYC, Intel Xeon).", "HSE06 single point, 4 runs (162 atoms): 788 to 1,684 s each on 16 vCPUs (Intel Xeon)."]}